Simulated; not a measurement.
{"formula": "MgGa2TeSe3", "space_group": "P1", "property": "surface energy and band edges", "of": {"face": "(1 -1 0)", "terminations": ["GaSe2, with Mg at 0.13 Å beneath it as cut", "GaSe, with Te at 0.12 Å beneath it as cut"]}, "method": {"name": "r²SCAN+rVV10 on a slab", "program": "dft"}, "notes": ["The cut breaks 4.4 Ga–Se (2.42 to 2.43 Å) and 2.2 Mg–Te (2.79 Å) bonds per nm², for the two new faces together.", "The slab's two sides differ, so its energy and stress are their means, and any pair of numbers is in the order of the terminations.", "The slab is bare and stoichiometric. A learned potential (PET-OMat) chose its cut.", "The values leave out spin–orbit coupling.", "The remaining notes are on the crystal's structure and ground state.", "The gap in r²SCAN+rVV10 is typically 20 to 30% too narrow, by our tests.", "With spin–orbit coupling a gap in r²SCAN+rVV10 is usually too narrow, so it needn't be nearer the real one than the gap without."], "caution": "Some of these results are doubtful; see the notes after them.", "structure": {"cell": {"a": 5.793, "b": 5.902, "c": 6.788, "alpha": 114.2, "beta": 114.46, "gamma": 91.08}, "sites": [["Mg", "1a", 0, 0, 0], ["Ga", "1a", 0.2162, 0.741, 0.4792], ["Ga", "1a", 0.4719, 0.5121, 0.9875], ["Te", "1a", 0.5948, 0.1405, 0.7038], ["Se", "1a", 0.0963, 0.6036, 0.7213], ["Se", "1a", 0.3761, 0.402, 0.2564], ["Se", "1a", 0.8447, 0.8723, 0.2533]], "relaxed_in": "r²SCAN+rVV10", "starting_structure": "a calculated one from the Open Quantum Materials Database", "slab": {"atoms": 42, "thickness_A": 25.0, "surface_cell": {"a": 6.79, "b": 6.91, "gamma": 106.6}}}, "values": {"mean_surface_energy_J_per_m2": null, "ionisation_energy_eV": null, "electron_affinity_eV": null}, "ground_state": {"method": "r²SCAN+rVV10", "program": "dft", "energy_above_hull_meV_per_atom": 23, "magnetic_order": "none"}, "notes_on_the_results": {"notes": ["As cut, the slab has an electric field inside, from a polar cut or from charge that passes between its sides, and it wasn't relaxed. Another termination of this face needn't have one. Such a field tilts a slab's levels, and makes its energy depend on its thickness. So its figures are unreliable, and none is given as a value."], "on_the_method": {"known_error": "None applies, since it gives no value."}}, "run_times": {"this_property": ["The learned potential PET-OMat, first guess at the structure, which DFT may not use (7 atoms): 9 s on 4 vCPUs (AMD EPYC).", "The learned potential PET-OMat, screening and relaxations of candidate slabs, 6 runs (at most 128 atoms): from 42 s (1 face) to 2.6 min (12 faces) on 16 vCPUs, summing to 8.6 min.", "r²SCAN+rVV10 single point, 40 runs: from 8 s (14 atoms, 40 k-points) to 6.3 min (56 atoms, 50 k-points, cell with vacuum) on 16 vCPUs, summing to 63 min.", "r²SCAN+rVV10 single point, 5 runs (7 atoms): from 15 s to 16 s (both of those: 60 k-points) on 4 vCPUs (Intel Xeon), summing to 76 s.", "r²SCAN+rVV10 relaxation in a fixed cell, 5 runs (cell with vacuum): from 37 s (42 atoms, 6 k-points, 8 steps) to 17 min (56 atoms, 28 k-points, 20 steps) on 16 vCPUs, summing to 28 min.", "r²SCAN+rVV10 single point with band energies (56 atoms, 15 k-points, bands at 22 k-points, cell with vacuum): 3.1 min on 16 vCPUs (Intel Xeon).", "r²SCAN+rVV10 single point with band energies, 2 runs (7 atoms, bands at 1 k-point): 11 s (45 k-points) and 18 s (4×4×4 k-mesh) on 4 vCPUs (Intel Xeon).", "HSE06 single point with band energies (7 atoms, 4×4×4 k-mesh, bands at 1 k-point): 34 s on 16 vCPUs (AMD EPYC).", "HSE06 single point, 2 runs (42 atoms, cell with vacuum): 93 s (6 k-points) and 12 min (8 k-points) on 16 vCPUs.", "Together these used 31 vCPU-hours.", "These runs were for 12 cuts of its faces together."]}}